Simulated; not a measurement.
{"formula": "Ba4Cd3Tl", "space_group": "I4/mmm", "property": "orbital make-up of the electronic states", "method": {"name": "r²SCAN, with Löwdin's projections of the states", "program": "our DFT code", "known_error": "In our tests on 61 crystals, our DFT code and VASP agreed within 0.05 eV on a centre and 1 point on a share nine times in ten, but another choice of orbitals often changes a share by 10 to 60% of itself, and typically moves a centre by 0.1 eV, or by 0.3 for an early metal's d and 0.7 for a metal's p."}, "notes": ["Our DFT code projects the states on free atoms' orbitals, made orthogonal by Löwdin's method, and our own script averages over energy, so counts and shares are approximate.", "A shell's centre is the mean energy of the middle 80% of its filled states, over all its element's atoms, and its marks are the means around their 10% and 90% points. Its count includes its share of the bonds, so a formally empty shell has one too.", "In our tests against measurement (in arXiv:1505.05245 and arXiv:2007.11150), r²SCAN put the d states of Zn and Cd 1.6 to 3.2 eV too high.", "Energies are from the Fermi level, and states are counted down to −17 eV. A shell may have gaps between its marks, so its centre is a mean and needn't be a level. Weight in a distant band can pull a mark far out, and the centre too.", "Densities of states are of both spins, and are converged to about 5%, except beside narrow peaks and in dips. Those at the Fermi level are averaged over about 0.1 eV, so beside a steep edge they take in its tail.", "The rest of the states lies in shells that aren't named, such as most elements' outer s, or in no orbital, as between the atoms. Most metals' empty p shells aren't projected on, so their neighbours' counts and shares take in part of that weight.", "The empty d shell of Ba is projected on for the shares, and not for the counts.", "The d shell of Ba is wide enough to take in part of the neighbours' states, so its weight at the Fermi level can be too high.", "These states are calculated without spin–orbit coupling, which would split Ba 5p and Tl 6p."], "structure": {"cell": {"a": 5.999, "c": 16.962}, "sites": [["Ba", "8g", 0, 0.5, 0.1248], ["Cd", "2a", 0, 0, 0], ["Cd", "4e", 0, 0, 0.2503], ["Tl", "2b", 0, 0, 0.5]], "relaxed_in": "r²SCAN", "starting_structure": "a calculated one from the Alexandria database"}, "values": {"filled_shells": {"Ba 5p": {"electrons_per_atom": 6.0, "centre_eV": -14.25, "lower_mark_eV": -14.5, "upper_mark_eV": -14.1}, "Cd 4d": {"electrons_per_atom": 10.0, "centre_eV": -8.98, "lower_mark_eV": -9.0, "upper_mark_eV": -8.9}, "Tl 6s": {"electrons_per_atom": 1.8, "centre_eV": -6.38, "lower_mark_eV": -6.6, "upper_mark_eV": -5.1}, "Tl 6p": {"electrons_per_atom": 3.2, "centre_eV": -0.86, "lower_mark_eV": -4.2, "upper_mark_eV": -0.2}}, "states_at_the_fermi_level_per_eV_per_atom": 0.74, "mean_states_per_eV_per_atom_in_ranges_from_the_fermi_level": {"−1.5 to 0 eV": 0.72, "−0.3 to 0 eV": 0.7, "0 to 0.3 eV": 0.69, "0 to 1.5 eV": 0.69}, "shares_at_the_fermi_level_percent": {"Ba 5d": 52, "Tl 6p": 22, "Tl 6s": 1, "the rest": 25}, "states_at_the_fermi_level_per_eV_per_atom_of_its_element": {"Ba 5d": 0.77, "Cd 4d": 0.006, "Tl 6s": 0.039, "Tl 6p": 1.28}}, "ground_state": {"method": "r²SCAN", "program": "our DFT code", "energy_above_hull_meV_per_atom": 0, "magnetic_order": "none"}, "notes_on_the_results": {"notes": ["Within 1.5 eV of the Fermi level the density of states, per eV and atom and averaged over about 0.1 eV, is highest (1.23) at −0.50 eV. It stays above half of that from −1.08 to +1.08 eV. Within 1.5 eV of the Fermi level it is lowest (0.18) at the lower end of that range."]}, "run_times": {"this_property": ["Our DFT code, r²SCAN single point with density of states, 2 runs (8 atoms, 7×7×7 k-mesh, 12×12×12 k-mesh for the density of states): 20 to 29 s each on 16 vCPUs (Intel Xeon).", "Of these, the runs added for the analysis of the shells (methods run: r²SCAN) used 5.3 vCPU-minutes.", "Of these, the runs added for the analysis of the Fermi level (methods run: r²SCAN) used 7.7 vCPU-minutes.", "A calculation may also rest on runs that weren't added for it."]}}